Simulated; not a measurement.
{"material": "P-62m Pd₂Si(10-10) on Im-3m Nb(110)", "family": "joints between two conductors", "design": {"substrate": "Nb", "film": "Pd2Si", "fit": 1}, "method": "One abrupt interface between two stoichiometric slabs in vacuum, at 0 K, with the film strained to the substrate. Indices are on the axes of each space group's standard setting. Each crystal was relaxed beforehand in r²SCAN+rVV10 in VASP. The learned potential PET-MAD ranked its faces and endings, and with D3 chose the arrangement, and but for magnetic metals and some other magnets set the film's thinning and inner displacements and each slab's far face, which DFT holds as they are. r²SCAN+rVV10 in our DFT code (PAW, 480 eV, dipole correction) relaxed up to 6 Å on each side of the interface, and the same atoms of each slab alone, for up to three pairs of endings. The values are those of the pair whose joined cell has the lowest energy in that DFT, once their unlike far faces are allowed for. The joined cells have the same atoms, and what one far face costs more than another is taken from single points of the same method, on slabs as wide as one repeat of the ending, which have those far faces, as the potential relaxed them, under the same top.", "check_against_measurements": {"summary": "The works were compared with published values for 30 pairs. The 6 pairs of solid elements, whose values rest on estimated surface energies, were 0.27 J/m² off (root mean square), but the 24 of a metal on a carbide, nitride or boride, mostly measured as liquid drops and then raised by 28% (the median by which the solid metals' calculated surface energies exceed their liquids' measured surface tensions), were 1.3 J/m² too high on average, and their differences hardly beat predicting none (1.15 against 1.26 J/m²). The work functions of 41 faces, nearly all of elements, were 0.31 eV off, and 0.11 eV too low on average. Works between other compounds, and the distance, are unchecked. About a fifth of the library was added after this comparison: most of its magnets, ordered alloys and semimetals, every crystal of over 24 atoms, and those with Pr, Nd or a noble gas.", "properties": {"work of separation": {"bar": "missed, with an error in a change of 1.18 J/m², against a bar of 0.45 and 1.44 for predicting no change", "least_change_taken_as_resolved": "1.45 J/m²"}, "contact potential": {"bar": "missed, with an error in a change of 0.41 eV, against a bar of 0.30 and 0.82 for predicting no change", "least_change_taken_as_resolved": "0.45 eV"}}}, "warnings": ["Nothing tests how far the two crystals would react in time, or whether this interface could be grown. Other faces, endings or oxygen contents can give very different values."], "caution": "Some of these results are doubtful; see the notes after them.", "substrate": {"formula": "Nb", "space_group": "Im-3m", "lattice_lengths_A": [3.294, 3.294, 3.294], "face": "(110)", "cells_in_the_ending": 1, "outer_planes_before_relaxing": "Nb, Nb at 2.3 Å", "bare_work_function_eV": 4.67}, "film": {"formula": "Pd2Si", "space_group": "P-62m", "lattice_lengths_A": [6.466, 6.466, 3.492], "face": "(10-10)", "cells_in_the_ending": 1, "outer_planes_before_relaxing": "Pd₂Si, Pd at 1.5 Å, Si at 1.9 Å, Pd at 2.2 Å", "on_the_relaxed_bare_face": "each element's outermost atom lies at a depth of 0.0 Å for Pd and 0.0 Å for Si", "note": "The lattice lengths are the unstrained crystal's, and the bare levels the strained film's.", "bare_work_function_eV": 4.79}, "fit": "4 cells of Pd₂Si(10-10) on 12 of Nb(110), with [1-210] along [001], in 92.1 Å² and 168 atoms; the film is strained by +1.9% and +0.1% in the plane and −1.1% along its normal", "values": {"work_of_separation_J_per_m2": 3.81, "shortest_distance_across_A": 2.56, "contact_potential_eV": 0.12}, "standard_errors": {"contact_potential_eV": 0.02}, "definitions": {"work_of_separation_J_per_m2": "The energy to part the interface into two relaxed slabs, with the film still strained.", "shortest_distance_across_A": "The shortest distance between an atom of the substrate and one of the film.", "contact_potential_eV": "The film's work function less the substrate's, on the bare faces that join.", "standard_errors": "Rough allowances for tied endings, a field in a slab, charge in r²SCAN's bands or a semimetal's gap on the k-mesh. They aren't statistical, and leave out the method's own error."}, "search": ["the learned potential PET-MAD, with D3's dispersion, relaxed 30 placings of 3 pairs of endings, and has a work of separation of 3.92 J/m² for this one", "Pd₂Si ends, before relaxing and in one cell of its face, in Pd₂Si, Pd at 1.5 Å, Si at 1.9 Å, Pd at 2.2 Å"], "other_endings": null, "bonding": "shortest distance across 2.56 Å (Si–Nb, the film's atom first); contacts within 1.17 times their covalent radii and 0.7 Å of both atoms' shortest: Si–Nb 13.0 per nm² at 2.56–3.14 Å, Pd–Nb 25.0 per nm² at 2.63–3.20 Å", "structure": {"cell_A": [[-3.804, -5.379, 0.0], [11.412, -8.069, 0.0], [0.0, 0.0, 40.32]], "symbols": "Nb Nb Nb Nb Nb Nb Nb Nb Nb Nb Nb Nb Nb Nb Nb Nb Nb Nb Nb Nb Nb Nb Nb Nb Nb Nb Nb Nb Nb Nb Nb Nb Nb Nb Nb Nb Nb Nb Nb Nb Nb Nb Nb Nb Nb Nb Nb Nb Nb Nb Nb Nb Nb Nb Nb Nb Nb Nb Nb Nb Pd Si Pd Pd Si Pd Pd Pd Si Pd Si Pd Pd Si Pd Pd Pd Si Pd Si Pd Pd Si Pd Pd Pd Si Pd Si Pd Pd Si Pd Pd Pd Si Pd Si Pd Pd Si Pd Pd Pd Si Pd Si Pd Pd Si Pd Pd Pd Si Pd Si Pd Pd Si Pd Pd Pd Si Pd Si Pd Pd Si Pd Pd Pd Si Pd Si Pd Pd Si Pd Pd Pd Si Pd Si Pd Pd Si Pd Pd Pd Si Pd Si Pd Pd Si Pd Pd Pd Si Pd Si Pd Pd Si Pd Pd Pd Si", "substrate_atoms": 60, "positions_from_the_learned_potential_A": [[-0.95, -5.38, 6.93], [-0.0, -4.04, 9.16], [-0.95, -5.38, 11.51], [-0.07, -4.13, 13.84], [-1.07, -5.55, 16.13], [-1.9, -2.69, 6.93], [10.46, -9.42, 9.16], [-1.9, -2.69, 11.51], [10.42, -9.44, 13.84], [-1.92, -2.8, 16.26], [2.85, -8.07, 6.93], [3.8, -6.73, 9.16], [2.85, -8.07, 11.51], [3.84, -6.67, 13.87], [2.93, -7.87, 16.17], [1.9, -5.38, 6.93], [2.85, -4.04, 9.16], [1.9, -5.38, 11.51], [2.85, -4.09, 13.84], [1.81, -5.45, 16.26], [0.95, -2.69, 6.93], [1.9, -1.35, 9.16], [0.95, -2.69, 11.51], [1.85, -1.42, 13.82], [0.82, -2.9, 16.04], [-0.0, -0.0, 6.93], [8.56, -12.11, 9.16], [0.0, 0.0, 11.51], [8.53, -12.12, 13.85], [-0.09, -0.14, 16.06], [6.65, -10.76, 6.93], [7.61, -9.42, 9.16], [6.66, -10.76, 11.51], [7.66, -9.37, 13.87], [6.83, -10.62, 16.17], [5.7, -8.07, 6.93], [6.65, -6.73, 9.16], [5.71, -8.07, 11.51], [6.73, -6.62, 13.84], [5.88, -7.84, 16.07], [4.75, -5.38, 6.93], [5.7, -4.04, 9.16], [4.75, -5.38, 11.51], [1.94, -9.36, 13.86], [4.84, -5.34, 16.28], [3.8, -2.69, 6.93], [0.95, -6.73, 9.16], [3.8, -2.69, 11.51], [0.95, -6.76, 13.85], [3.71, -2.84, 16.05], [8.56, -8.07, 6.93], [9.51, -6.73, 9.16], [8.56, -8.07, 11.51], [5.75, -12.05, 13.86], [8.59, -7.98, 16.28], [7.61, -5.38, 6.93], [4.75, -9.42, 9.16], [3.8, -10.76, 11.51], [4.83, -9.32, 13.82], [4.01, -10.47, 16.08], [3.26, -8.53, 33.39], [5.68, -5.1, 32.98], [3.16, -5.65, 32.7], [1.13, -8.52, 31.6], [3.79, -7.78, 31.29], [5.16, -5.85, 30.76], [2.74, -6.24, 29.34], [2.9, -9.04, 29.43], [4.27, -4.07, 29.36], [5.18, -5.81, 27.93], [3.79, -7.78, 27.56], [1.19, -8.43, 27.21], [3.1, -5.74, 26.05], [5.69, -5.09, 25.7], [3.28, -8.5, 25.32], [4.66, -3.54, 23.86], [4.79, -6.37, 23.86], [2.36, -6.78, 23.86], [3.23, -8.5, 22.44], [5.73, -5.16, 22.03], [3.11, -5.69, 21.63], [1.06, -8.63, 20.68], [3.71, -7.87, 20.22], [5.3, -5.97, 19.81], [2.89, -6.22, 18.66], [2.72, -9.24, 18.42], [4.14, -4.11, 18.47], [6.11, -10.55, 33.39], [8.53, -7.12, 32.98], [6.02, -7.67, 32.7], [3.98, -10.54, 31.6], [6.64, -9.79, 31.29], [8.01, -7.87, 30.76], [5.59, -8.26, 29.34], [5.75, -11.06, 29.43], [7.13, -6.09, 29.36], [8.04, -7.83, 27.93], [6.64, -9.8, 27.56], [4.05, -10.44, 27.21], [5.95, -7.75, 26.05], [8.54, -7.11, 25.7], [6.13, -10.52, 25.32], [7.51, -5.56, 23.86], [7.64, -8.39, 23.86], [5.21, -8.79, 23.86], [6.16, -10.57, 22.44], [8.47, -7.1, 22.03], [5.86, -7.89, 21.69], [4.04, -10.46, 20.63], [6.59, -9.91, 20.22], [7.85, -7.77, 19.8], [5.41, -8.52, 18.57], [5.63, -11.3, 18.42], [6.94, -6.35, 18.11], [-2.44, -4.5, 33.39], [-0.03, -1.07, 32.98], [8.87, -9.68, 32.7], [6.83, -12.56, 31.6], [-1.92, -3.74, 31.29], [-0.55, -1.82, 30.76], [8.45, -10.27, 29.34], [-2.81, -5.01, 29.43], [9.98, -8.11, 29.36], [-0.52, -1.78, 27.93], [-1.92, -3.74, 27.56], [6.9, -12.46, 27.21], [8.8, -9.77, 26.05], [-0.01, -1.05, 25.7], [-2.43, -4.47, 25.32], [10.36, -7.57, 23.86], [-0.91, -2.33, 23.86], [8.07, -10.81, 23.86], [-2.43, -4.44, 22.4], [0.08, -1.1, 22.02], [8.85, -9.74, 21.63], [6.76, -12.65, 20.68], [-1.81, -3.63, 20.22], [-0.25, -1.81, 19.73], [8.42, -10.13, 18.66], [-2.87, -4.76, 18.4], [9.99, -8.25, 18.47], [0.41, -6.51, 33.39], [2.83, -3.08, 32.98], [0.31, -3.63, 32.7], [-1.73, -6.51, 31.6], [0.93, -5.76, 31.29], [2.31, -3.83, 30.76], [-0.11, -4.22, 29.34], [0.05, -7.02, 29.43], [1.42, -2.05, 29.36], [2.33, -3.8, 27.93], [0.94, -5.76, 27.56], [-1.66, -6.41, 27.21], [0.24, -3.72, 26.05], [2.84, -3.07, 25.7], [0.43, -6.49, 25.32], [1.81, -1.52, 23.86], [1.94, -4.35, 23.86], [-0.49, -4.76, 23.86], [0.46, -6.48, 22.4], [2.77, -3.0, 22.02], [0.25, -3.71, 21.71], [-1.5, -6.19, 20.45], [1.01, -5.62, 20.22], [2.22, -3.55, 19.73], [-0.1, -4.21, 18.37], [0.3, -7.0, 18.4], [1.68, -1.69, 18.14]], "relaxed_positions_A": [[-0.95, -5.38, 6.93], [-0.0, -4.04, 9.16], [-0.95, -5.38, 11.51], [-0.07, -4.14, 13.79], [-1.08, -5.57, 16.12], [-1.9, -2.69, 6.93], [10.46, -9.42, 9.16], [-1.9, -2.69, 11.51], [10.42, -9.46, 13.82], [-1.93, -2.85, 16.24], [2.85, -8.07, 6.93], [3.8, -6.73, 9.16], [2.85, -8.07, 11.51], [3.83, -6.68, 13.85], [2.88, -7.87, 16.15], [1.9, -5.38, 6.93], [2.85, -4.04, 9.16], [1.9, -5.38, 11.51], [2.83, -4.09, 13.82], [1.77, -5.46, 16.24], [0.95, -2.69, 6.93], [1.9, -1.35, 9.16], [0.95, -2.69, 11.51], [1.84, -1.44, 13.8], [0.79, -2.92, 16.04], [-0.0, -0.0, 6.93], [8.56, -12.11, 9.16], [0.0, 0.0, 11.51], [8.52, -12.16, 13.82], [-0.09, -0.19, 16.06], [6.65, -10.76, 6.93], [7.61, -9.42, 9.16], [6.66, -10.76, 11.51], [7.65, -9.37, 13.85], [6.84, -10.66, 16.14], [5.7, -8.07, 6.93], [6.65, -6.73, 9.16], [5.71, -8.07, 11.51], [6.73, -6.63, 13.84], [5.86, -7.86, 16.1], [4.75, -5.38, 6.93], [5.7, -4.04, 9.16], [4.75, -5.38, 11.51], [1.93, -9.37, 13.86], [4.83, -5.34, 16.27], [3.8, -2.69, 6.93], [0.95, -6.73, 9.16], [3.8, -2.69, 11.51], [0.92, -6.78, 13.82], [3.65, -2.85, 16.06], [8.56, -8.07, 6.93], [9.51, -6.73, 9.16], [8.56, -8.07, 11.51], [5.74, -12.06, 13.86], [8.58, -7.99, 16.27], [7.61, -5.38, 6.93], [4.75, -9.42, 9.16], [3.8, -10.76, 11.51], [4.83, -9.31, 13.82], [3.99, -10.5, 16.09], [3.27, -8.51, 33.41], [5.69, -5.08, 33.01], [3.17, -5.63, 32.73], [1.14, -8.5, 31.62], [3.8, -7.76, 31.31], [5.17, -5.83, 30.79], [2.75, -6.22, 29.37], [2.91, -9.02, 29.45], [4.28, -4.05, 29.38], [5.19, -5.79, 27.96], [3.8, -7.76, 27.58], [1.2, -8.4, 27.23], [3.11, -5.72, 26.07], [5.7, -5.07, 25.72], [3.29, -8.48, 25.34], [4.67, -3.52, 23.88], [4.8, -6.35, 23.88], [2.37, -6.76, 23.88], [3.26, -8.47, 22.45], [5.75, -5.13, 22.07], [3.1, -5.68, 21.64], [1.06, -8.63, 20.71], [3.7, -7.84, 20.23], [5.27, -5.93, 19.84], [2.89, -6.19, 18.64], [2.75, -9.21, 18.41], [4.18, -4.1, 18.48], [6.12, -10.53, 33.41], [8.54, -7.1, 33.01], [6.03, -7.65, 32.73], [3.99, -10.52, 31.62], [6.65, -9.77, 31.31], [8.02, -7.85, 30.79], [5.6, -8.24, 29.37], [5.76, -11.04, 29.45], [7.14, -6.07, 29.38], [8.05, -7.81, 27.96], [6.65, -9.77, 27.58], [4.06, -10.42, 27.23], [5.96, -7.73, 26.07], [8.56, -7.09, 25.72], [6.14, -10.5, 25.34], [7.52, -5.53, 23.88], [7.66, -8.37, 23.88], [5.23, -8.77, 23.88], [6.17, -10.53, 22.45], [8.49, -7.06, 22.07], [5.89, -7.84, 21.71], [4.04, -10.46, 20.61], [6.61, -9.9, 20.23], [7.89, -7.79, 19.83], [5.44, -8.48, 18.63], [5.64, -11.26, 18.41], [6.97, -6.31, 18.21], [-2.43, -4.48, 33.41], [-0.02, -1.05, 33.01], [8.88, -9.66, 32.73], [6.84, -12.54, 31.62], [-1.91, -3.72, 31.31], [-0.54, -1.79, 30.79], [8.46, -10.25, 29.37], [-2.8, -4.98, 29.45], [9.99, -8.08, 29.38], [-0.51, -1.76, 27.96], [-1.9, -3.72, 27.58], [6.91, -12.44, 27.23], [8.81, -9.75, 26.07], [-0.0, -1.03, 25.72], [-2.42, -4.45, 25.34], [10.38, -7.55, 23.88], [-0.9, -2.31, 23.88], [8.08, -10.79, 23.88], [-2.41, -4.43, 22.42], [0.08, -1.08, 22.04], [8.85, -9.75, 21.64], [6.75, -12.65, 20.71], [-1.81, -3.65, 20.23], [-0.29, -1.79, 19.73], [8.44, -10.12, 18.65], [-2.86, -4.75, 18.38], [9.98, -8.21, 18.48], [0.42, -6.49, 33.41], [2.84, -3.06, 33.01], [0.32, -3.61, 32.73], [-1.72, -6.49, 31.62], [0.94, -5.74, 31.31], [2.32, -3.81, 30.79], [-0.1, -4.2, 29.37], [0.06, -7.0, 29.45], [1.43, -2.03, 29.38], [2.34, -3.77, 27.96], [0.95, -5.74, 27.58], [-1.65, -6.39, 27.23], [0.25, -3.7, 26.07], [2.85, -3.05, 25.72], [0.44, -6.47, 25.34], [1.82, -1.5, 23.88], [1.95, -4.33, 23.88], [-0.48, -4.74, 23.88], [0.46, -6.46, 22.42], [2.79, -2.99, 22.04], [0.27, -3.68, 21.72], [-1.53, -6.22, 20.46], [1.0, -5.63, 20.23], [2.24, -3.58, 19.73], [-0.09, -4.18, 18.38], [0.3, -6.98, 18.37], [1.66, -1.71, 18.17]], "largest_force_eV_per_A": 0.059}, "notes_on_the_results": {"warnings": ["The comparison with measurements ranked the pairs of endings by their works of separation less the learned potential's costs of cutting their faces, and wasn't repeated with this ranking.", "Another pair of endings ties with the first in this ranking, so its values could have come first."], "why_null": "Values of other_endings that aren't known to be sound are left out."}, "run_times": ["structure search with the learned potential PET-MAD and D3 (168 atoms): 205 s on 16 vCPUs (Intel Xeon).", "r²SCAN+rVV10 relaxation of a slab in our DFT code, 7 runs (60 to 168 atoms): 29 to 1,073 s each on 16 vCPUs (AMD EPYC).", "r²SCAN+rVV10 single point of a slab in our DFT code, 7 runs (60 to 168 atoms): 23 to 466 s each on 16 vCPUs (AMD EPYC, Intel Xeon).", "r²SCAN+rVV10 single points of two or three slabs that differ in their far faces, for the ranking, in our DFT code, 2 runs (27 to 36 atoms): 134 to 453 s each on 16 vCPUs (Intel Xeon)."]}